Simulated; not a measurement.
{"formula": "Na3GdBr3Cl3", "space_group": "R3", "property": "relaxed structure and formation energy", "method": {"name": "r²SCAN+rVV10", "program": "dft"}, "notes": ["A learned potential took the relaxation's first steps, and DFT finished it. No distortion of lower symmetry was looked for, except any that an order of spins or orbitals brings, so the crystal may be unstable against one.", "The hull is built from a list of measured and predicted phases of these elements, in the same method. Most of those were relaxed by a learned potential and then loosely by DFT, which in a few left the potential's cell as it was.", "A label such as Na1 counts that element's sites, in the structure's order.", "Our list of phases has no other structure of this formula, so none was compared.", "The gap of a halide in r²SCAN+rVV10 is typically 25 to 35% too narrow, by our tests.", "r²SCAN+rVV10 can choose the wrong magnetic order, or give one to a crystal that really has none."], "caution": "Some of these results are doubtful; see the notes after them.", "values": {"formation_energy_eV_per_atom": -2.126, "energy_above_hull_meV_per_atom": 31, "cohesive_energy_eV_per_atom": 3.73, "band_gap_eV": 3.54, "gap_is_direct": false, "least_direct_gap_eV": 3.59, "density_g_per_cm3": 3.42, "volume_Å3_per_atom": 27.77, "magnetic_order": "ferromagnetic", "kind_of_order_is_decided_in_this_method": false, "net_moment_μB_per_formula_unit": 7.0, "dimensions_of_bonding": 3, "is_polar": true, "nearest_neighbours_Å": {"Gd–Cl": 2.67, "Na–Cl": 2.8, "Gd–Br": 2.84}, "neighbours": {"Na1": "3 Cl at 2.83 Å and 3 Br at 2.84 Å [NaCl₃Br₃ octahedron, angles 84 to 97°]", "Na2": "3 Cl at 2.84 Å and 3 Br at 2.85 Å [NaCl₃Br₃ octahedron, angles 86 to 96°]", "Na3": "3 Cl at 2.80 Å and 3 Br at 3.04 Å [NaCl₃Br₃ octahedron, angles 77 to 105°]", "Gd": "3 Cl at 2.67 Å and 3 Br at 2.84 Å [GdCl₃Br₃ octahedron, angles 84 to 96°]", "Br": "1 Gd at 2.84 Å and 3 Na (1 at 2.84, 1 at 2.85 and 1 at 3.04 Å)", "Cl": "1 Gd at 2.67 Å and 3 Na (1 at 2.80, 1 at 2.83 and 1 at 2.84 Å)"}, "shortest_distances_of_other_pairs_Å": {"Na–Na": 3.51, "Na–Gd": 3.91}, "lowest_mixture_of_other_formulas": [{"formula": "NaBr", "space_group": "Fm-3m", "share_of_atoms": 0.6, "formation_energy_eV_per_atom": -1.8, "structure_is_from": "the Materials Project"}, {"formula": "GdCl3", "space_group": "P6_3/m", "share_of_atoms": 0.4, "formation_energy_eV_per_atom": -2.69, "structure_is_from": "the Materials Project"}], "energy_above_that_mixture_meV_per_atom": 31}, "structure": {"cell": {"a": 7.082, "c": 19.182}, "sites": [["Na", "3a", 0, 0, 0], ["Na", "3a", 0, 0, 0.1828], ["Na", "3a", 0, 0, 0.4828], ["Gd", "3a", 0, 0, 0.6866], ["Br", "9b", 0.025, 0.6682, 0.2592], ["Cl", "9b", 0.0313, 0.3396, 0.7576]], "relaxed_in": "r²SCAN+rVV10", "before_relaxation": {"source": "a calculated one, made by putting other elements into a structure from the Materials Project or the Crystallography Open Database and relaxing it with the learned potential PET-OMat", "space_group": "R3", "cell": {"a": 7.257, "c": 19.72}, "sites": [["Na", "3a", 0, 0, 0], ["Na", "3a", 0, 0, 0.1856], ["Na", "3a", 0, 0, 0.4836], ["Gd", "3a", 0, 0, 0.6879], ["Br", "9b", 0.0316, 0.6704, 0.2619], ["Cl", "9b", 0.033, 0.3345, 0.7576]]}}, "notes_on_the_results": {"notes": ["Through its 3 Br and 3 Cl, Na1 shares a face with 1 Na, edges with 3 Gd, and corners with 9 Na (Na–Cl/Br–Na 123 to 133°). Through its 3 Br and 3 Cl, Na2 shares a face with 1 Na, edges with 3 Na, and corners with 3 Na (Na–Br–Na 123°) and 6 Gd. Through its 3 Br and 3 Cl, Na3 shares a face with 1 Gd, edges with 3 Na, and corners with 6 Na (Na–Cl/Br–Na 125 to 133°) and 3 Gd. Through its 3 Br and 3 Cl, Gd shares a face with 1 Na, edges with 3 Na, and corners with 9 Na.", "The formation energy is relative to bcc Na, ferromagnetic hcp Gd, solid Br₂ and Cl₂ molecules.", "The magnetic order is undecided, since the lowest states are too close to rank with confidence. The spins lie 7.1 Å or more apart and hardly couple, so they would be paramagnetic at all but the lowest temperatures.", "The band gap runs from the top of the valence bands at a point near k = (0, 0, 0.33) in the majority spin to the bottom of the conduction bands at the zone-boundary point k = (0.5, 0, 0.5) in the other. The least direct gap within one spin lies at a point near k = (0, 0, 0.5). Here k is in the reciprocal axes of the conventional cell."], "on_the_method": {"known_error": "On compounds with a large volume per atom in our tests, it missed measured formation enthalpies by 0.06 eV per atom and volumes by 1.7% on average. Its competing phases and elements may have used any of our builds. Put on one zero, their energies agreed within 0.13 meV per atom in nine of ten, but about one magnetic run in fifty ended in another state."}}, "run_times": {"relaxation_and_ground_state": ["The learned potential PET-OMat, first guess at the structure, which DFT may not use (10 atoms): 9 s on 4 vCPUs (AMD EPYC).", "r²SCAN+rVV10 single point, 4 runs (spin-polarised): from 7 s (10 atoms, 32 k-points, light settings) to 20 s (10 atoms, 50 k-points) on 4 vCPUs (AMD EPYC), summing to 53 s.", "r²SCAN+rVV10 single point, 5 runs (spin-polarised): from 8 s (20 atoms, 16 k-points, light settings) to 26 s (20 atoms, 100 k-points) on 16 vCPUs, summing to 65 s.", "r²SCAN+rVV10 relaxation (10 atoms, 50 k-points, spin-polarised, 6 steps): 12 s on 16 vCPUs (AMD EPYC).", "r²SCAN+rVV10 single point with band energies, 2 runs (10 atoms, 200 k-points, spin-polarised): 16 s (bands at 40 k-points) and 16 s (bands at 15 k-points) on 16 vCPUs (AMD EPYC).", "Together these used 33 vCPU-minutes."]}}